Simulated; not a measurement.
{"material": "amorphous SiO₂/largely crystalline HfO₂ with an oxide layer of 75% Sn and 25% Al", "family": "dipole layers between amorphous silica and largely crystalline hafnia", "design": {"dopant": "Sn", "codopant": "Al", "share": 25}, "added_cations_1e14_per_cm2": {"Al": 1.81, "Sn": 5.44}, "method": "Learned potentials made this structure. NEP89 quenched the two films, and PET-MAD relaxed them, and then, with every mass set to 25 u, melted the middle of the stack at 5000 K, held it at 3200 K for 4.5 ps, cooled it to 1400 K in 9 ps and then to 100 K, and relaxed it. r²SCAN at 500 eV (PAW, Γ point, dipole correction) then relaxed it for up to 12 steps, towards 0.12 eV/Å. Atoms tagged 0 stayed where the potentials put them, and those tagged 2 moved as one body. The undoped stacks' and crystalline oxides' values were calculated beforehand in the DFT code, with the same PAW files. A threshold shift is the vacuum step of a blank, which is the same stack with a layer of HfO₂, less this stack's.", "check_against_measurements": "This method missed its check: for six elements, differences between mean shifts were 0.32 V off, where 0.25 was allowed and predicting no change gives 0.44. That supports a large change's direction, and not its size. The other quantities are unchecked. Measured with Al alone, in other stacks: +40 mV for each 10¹⁴/cm² (Suarez-Segovia et al., IEEE Electron Device Letters), and +0.12 V for 0.56 nm of its oxide (Zheng et al., IEEE Transactions on Electron Devices, 2022). No measured shift was compared for Sn.", "limits": "There is no silicon channel, gate metal or fixed charge, and the layer was put at the interface by hand. The potentials have no explicit long-range electrostatics. PET-MAD's energies favour large dipoles more than r²SCAN's do, so it probably exaggerates differences between layers. The slab's free faces can set its gap. The melt's height is fixed by an assumed volume for each oxide, which the added thickness mostly repeats.", "note": "This is one small glass. Its step scatters from glass to glass by 0.6 to 1.2 V, depending on the layer, so only the mean of many is a prediction. A state's shares are as the DFT code divides it among the atoms, and another division would give other shares.", "zero_of_the_shifts": "The blank only adds HfO₂ to HfO₂, which should shift nothing, yet its vacuum step lies 0.26 ± 0.05 V from that of the stack with no layer, for an unknown cause. So the zero of these shifts is unsure by about that much, and those from the blank were mostly more negative than the measured ones.", "threshold_shift_of_all_cells_V": {"mean": 0.015, "standard_error": 0.067, "cells": 117, "mean_from_the_stack_with_no_layer": 0.282}, "r2SCAN": {"vacuum_step_hafnia_less_silica_eV": -1.324, "slab_gap_eV": 3.049, "highest_filled_state_shares": {"Si": 0.03, "O": 0.96, "Hf": 0.0, "Sn": 0.01, "Al": 0.0}, "lowest_empty_state_shares": {"Si": 0.02, "O": 0.54, "Hf": 0.14, "Sn": 0.3, "Al": 0.0}, "threshold_shift_V": 0.928, "largest_force_left_eV_per_angstrom": 0.049, "dopants": {"Al": {"effective_coordination_number": 3.94, "oxygen_bond_angstrom": 1.76, "share_of_its_oxygens_on_Si": 0.38, "share_of_its_oxygens_on_Hf": 0.88}, "Sn": {"effective_coordination_number": 4.78, "oxygen_bond_angstrom": 2.017, "share_of_its_oxygens_on_Si": 0.48, "share_of_its_oxygens_on_Hf": 0.58}}, "Si_O_Si_bridges": 38, "oxygens_on_one_Si": 20, "O_O_bonds": 0}, "structure_from_the_learned_potentials": {"cell_angstrom": [10.5, 10.5, 30.0], "elements": "Si O O Si Si Si Si O O Si Si O Si O O O O O O Si O O Si O O O O Si O Si O Si O O O O O O Si O O O Si O Si O Si Si O Si O Si Si O O Si O O O O O O O Si O Si O O O O O O O O O O Hf O O O O O O Hf Hf O Hf Hf Hf Hf O Hf O O Hf Hf Hf O O O O O O Hf Hf O O O O O O O Hf O O Hf O O O O O Hf O Hf O O O O O O O Hf O Hf O Hf Hf O O O Hf O Hf Hf Sn Al O O Al O Sn O O Sn O O O O Sn O Sn O O Sn O O O", "tags": "11100111110010101000110110011010100010101011100001110010100110110111010111121121121111111211121121112122112111212211122121112212122112112111221111111111111111111111111", "positions_angstrom": [[2.116, 9.7, 15.522], [5.082, 5.77, 12.013], [3.676, 7.714, 11.188], [3.596, 3.694, 6.58], [5.059, 10.08, 8.399], [6.949, 4.305, 14.043], [2.269, 6.944, 14.446], [8.796, 9.184, 14.449], [1.745, 0.747, 15.215], [3.556, 6.164, 11.665], [6.963, 6.134, 8.167], [6.933, 4.547, 8.457], [10.5, 9.363, 10.644], [4.485, 0.013, 5.189], [6.466, 2.777, 10.529], [4.47, 0.942, 7.703], [3.049, 3.75, 15.61], [0.477, 1.61, 7.846], [4.698, 9.013, 7.252], [1.615, 8.083, 7.038], [7.645, 4.054, 15.528], [10.26, 5.765, 9.341], [4.222, 6.594, 6.532], [0.179, 4.374, 11.924], [0.231, 3.399, 14.586], [10.227, 4.294, 7.189], [6.672, 10.283, 8.566], [3.095, 9.17, 10.8], [7.512, 0.758, 12.063], [5.058, 1.201, 6.186], [8.835, 3.776, 10.213], [3.952, 9.093, 5.788], [10.189, 0.143, 9.703], [4.401, 7.62, 5.252], [2.312, 8.982, 5.829], [0.42, 6.954, 6.966], [2.603, 6.225, 13.021], [8.428, 6.353, 7.464], [3.018, 3.824, 9.475], [5.656, 6.439, 7.275], [1.552, 8.895, 10.382], [4.059, 3.789, 8.127], [4.623, 3.353, 15.444], [2.123, 2.825, 12.898], [7.507, 3.355, 9.423], [4.502, 2.638, 5.735], [7.608, 0.792, 7.667], [0.862, 3.185, 7.664], [8.03, 2.126, 8.538], [8.184, 7.456, 10.613], [5.309, 4.168, 16.738], [9.748, 4.991, 10.717], [9.959, 5.845, 7.705], [2.048, 3.235, 6.563], [9.42, 8.288, 10.035], [10.395, 0.1, 8.1], [7.051, 7.044, 9.502], [1.39, 3.783, 9.09], [3.802, 5.15, 5.931], [5.178, 1.835, 12.618], [4.178, 9.738, 9.706], [8.996, 0.065, 7.238], [9.576, 2.848, 17.236], [6.652, 2.113, 12.017], [0.916, 9.347, 7.839], [0.508, 3.112, 12.969], [3.387, 2.442, 10.196], [3.082, 10.266, 11.992], [6.688, 1.162, 6.351], [3.117, 5.129, 10.481], [2.917, 7.122, 7.447], [7.33, 8.269, 11.733], [1.414, 0.889, 20.615], [1.54, 3.499, 20.073], [0.826, 8.616, 19.964], [6.762, 0.33, 24.811], [7.146, 5.637, 17.176], [9.285, 5.587, 17.362], [8.692, 6.106, 23.171], [1.325, 4.386, 17.269], [0.824, 6.471, 15.062], [9.956, 4.066, 22.43], [7.236, 10.008, 18.693], [8.367, 1.373, 18.857], [2.708, 8.093, 19.418], [6.6, 1.807, 19.993], [5.088, 7.948, 16.065], [3.306, 5.151, 17.37], [0.279, 2.442, 21.519], [5.29, 5.906, 23.68], [10.216, 5.617, 19.92], [5.609, 2.346, 21.915], [8.763, 6.127, 11.359], [3.602, 9.498, 23.639], [5.574, 6.618, 19.832], [10.35, 5.985, 21.851], [7.628, 7.684, 22.465], [4.278, 2.838, 20.428], [5.042, 6.453, 17.556], [3.948, 0.306, 20.784], [6.674, 4.908, 24.654], [3.52, 3.205, 18.143], [0.394, 7.607, 22.935], [5.522, 9.949, 23.62], [2.843, 1.525, 19.233], [6.138, 6.225, 21.798], [7.436, 2.773, 22.721], [6.382, 4.698, 19.057], [7.341, 6.88, 18.826], [3.44, 7.821, 21.248], [2.014, 2.57, 22.556], [1.968, 6.77, 18.008], [2.766, 0.641, 22.383], [6.088, 7.977, 23.791], [9.149, 7.709, 21.077], [8.377, 8.445, 19.376], [9.474, 8.351, 17.662], [6.407, 0.362, 22.003], [4.648, 4.193, 22.657], [6.674, 8.49, 20.755], [3.536, 6.638, 24.183], [3.016, 4.345, 21.295], [4.72, 0.882, 18.3], [0.512, 10.081, 18.407], [8.571, 9.364, 23.082], [9.915, 0.898, 22.526], [3.724, 5.59, 19.733], [8.927, 2.494, 24.76], [1.318, 1.521, 17.853], [1.863, 5.732, 22.148], [4.482, 1.384, 23.207], [10.397, 4.136, 18.658], [7.101, 2.17, 17.445], [8.204, 1.022, 23.641], [6.138, 9.797, 16.245], [10.263, 9.422, 21.814], [8.328, 4.149, 23.856], [9.446, 10.278, 19.952], [10.15, 1.817, 12.603], [7.09, 7.385, 16.226], [2.486, 7.765, 22.938], [1.481, 9.696, 22.687], [5.524, 2.974, 18.558], [8.148, 9.636, 16.163], [6.252, 7.105, 12.828], [4.838, 0.402, 16.575], [1.058, 9.067, 16.627], [5.333, 4.086, 14.212], [8.287, 2.509, 16.092], [2.187, 8.588, 14.33], [3.372, 1.682, 11.965], [3.384, 6.58, 15.634], [2.537, 9.967, 18.672], [1.293, 2.614, 16.061], [7.428, 3.223, 12.965], [10.239, 9.6, 12.189], [5.198, 8.012, 14.148], [3.652, 9.621, 16.173], [9.039, 0.299, 13.218], [4.813, 1.785, 15.581], [0.255, 6.935, 16.875], [9.337, 0.325, 17.388], [8.307, 1.078, 15.087], [5.635, 10.141, 19.918], [7.346, 5.822, 13.787], [9.5, 2.677, 19.89], [4.746, 8.455, 19.064]]}, "structure_after_r2SCAN": {"cell_angstrom": [10.5, 10.5, 30.0], "elements": "Si O O Si Si Si Si O O Si Si O Si O O O O O O Si O O Si O O O O Si O Si O Si O O O O O O Si O O O Si O Si O Si Si O Si O Si Si O O Si O O O O O O O Si O Si O O O O O O O O O O Hf O O O O O O Hf Hf O Hf Hf Hf Hf O Hf O O Hf Hf Hf O O O O O O Hf Hf O O O O O O O Hf O O Hf O O O O O Hf O Hf O O O O O O O Hf O Hf O Hf Hf O O O Hf O Hf Hf Sn Al O O Al O Sn O O Sn O O O O Sn O Sn O O Sn O O O", "tags": "11100111110010101000110110011010100010101011100001110010100110110111010111121121121111111211121121112122112111212211122121112212122112112111221111111111111111111111111", "positions_angstrom": [[2.159, 9.798, 15.419], [5.121, 5.812, 11.932], [3.702, 7.75, 11.162], [3.596, 3.694, 6.58], [5.059, 10.08, 8.399], [6.979, 4.391, 13.973], [2.304, 7.027, 14.369], [8.802, 9.257, 14.379], [1.793, 0.847, 15.128], [3.583, 6.194, 11.61], [6.963, 6.134, 8.167], [6.933, 4.547, 8.457], [10.513, 9.375, 10.629], [4.485, 0.013, 5.189], [6.45, 2.82, 10.513], [4.47, 0.942, 7.703], [3.073, 3.845, 15.513], [0.477, 1.61, 7.846], [4.698, 9.013, 7.252], [1.615, 8.083, 7.038], [7.681, 4.149, 15.451], [10.276, 5.784, 9.333], [4.222, 6.594, 6.532], [0.191, 4.428, 11.889], [0.219, 3.444, 14.519], [10.227, 4.294, 7.189], [6.672, 10.283, 8.566], [3.102, 9.203, 10.796], [7.491, 0.808, 12.034], [5.058, 1.201, 6.186], [8.841, 3.791, 10.198], [3.952, 9.093, 5.788], [10.193, 0.159, 9.701], [4.401, 7.62, 5.252], [2.312, 8.982, 5.829], [0.42, 6.954, 6.966], [2.642, 6.268, 12.972], [8.428, 6.353, 7.464], [3.018, 3.833, 9.459], [5.656, 6.439, 7.275], [1.565, 8.914, 10.379], [4.059, 3.789, 8.127], [4.646, 3.46, 15.356], [2.131, 2.874, 12.863], [7.512, 3.361, 9.411], [4.502, 2.638, 5.735], [7.608, 0.792, 7.667], [0.862, 3.185, 7.664], [8.03, 2.126, 8.538], [8.198, 7.485, 10.577], [5.329, 4.294, 16.641], [9.742, 5.018, 10.691], [9.959, 5.845, 7.705], [2.048, 3.235, 6.563], [9.452, 8.295, 10.008], [10.395, 0.1, 8.1], [7.051, 7.066, 9.487], [1.39, 3.783, 9.09], [3.802, 5.15, 5.931], [5.171, 1.9, 12.619], [4.18, 9.777, 9.71], [8.996, 0.065, 7.238], [9.641, 2.963, 17.138], [6.641, 2.168, 11.996], [0.916, 9.347, 7.839], [0.516, 3.161, 12.906], [3.387, 2.447, 10.177], [3.081, 10.301, 11.992], [6.688, 1.162, 6.351], [3.126, 5.146, 10.452], [2.917, 7.122, 7.447], [7.364, 8.333, 11.688], [1.471, 1.016, 20.532], [1.586, 3.611, 19.969], [0.87, 8.727, 19.86], [6.806, 0.45, 24.708], [7.196, 5.755, 17.074], [9.33, 5.699, 17.268], [8.736, 6.226, 23.068], [1.375, 4.504, 17.174], [0.857, 6.559, 14.979], [10.0, 4.186, 22.326], [7.285, 10.116, 18.589], [8.416, 1.491, 18.759], [2.754, 8.211, 19.317], [6.646, 1.915, 19.888], [5.122, 8.058, 15.979], [3.347, 5.273, 17.28], [0.32, 2.565, 21.42], [5.334, 6.026, 23.577], [10.275, 5.734, 19.824], [5.647, 2.472, 21.811], [8.75, 6.149, 11.329], [3.647, 9.618, 23.536], [5.621, 6.729, 19.725], [10.391, 6.105, 21.755], [7.673, 7.804, 22.361], [4.31, 2.945, 20.327], [5.083, 6.574, 17.478], [4.003, 0.41, 20.688], [6.718, 5.028, 24.551], [3.565, 3.311, 18.04], [0.438, 7.727, 22.832], [5.566, 10.069, 23.517], [2.887, 1.641, 19.13], [6.181, 6.34, 21.691], [7.48, 2.893, 22.618], [6.421, 4.803, 18.949], [7.387, 6.993, 18.732], [3.486, 7.942, 21.15], [2.058, 2.689, 22.452], [1.994, 6.893, 17.912], [2.81, 0.761, 22.28], [6.132, 8.097, 23.688], [9.194, 7.822, 20.982], [8.423, 8.554, 19.279], [9.507, 8.456, 17.56], [6.452, 0.482, 21.9], [4.692, 4.313, 22.554], [6.72, 8.608, 20.649], [3.58, 6.758, 24.079], [3.055, 4.458, 21.199], [4.768, 0.987, 18.213], [0.553, 10.187, 18.297], [8.615, 9.484, 22.979], [9.959, 1.018, 22.423], [3.761, 5.71, 19.633], [8.971, 2.613, 24.657], [1.363, 1.634, 17.752], [1.907, 5.852, 22.045], [4.527, 1.504, 23.104], [10.453, 4.25, 18.567], [7.163, 2.292, 17.347], [8.248, 1.142, 23.538], [6.168, 9.898, 16.164], [10.31, 9.543, 21.718], [8.372, 4.269, 23.752], [9.494, 10.393, 19.851], [10.162, 1.867, 12.531], [7.122, 7.494, 16.14], [2.53, 7.885, 22.835], [1.525, 9.816, 22.584], [5.571, 3.085, 18.439], [8.178, 9.727, 16.087], [6.26, 7.169, 12.75], [4.87, 0.497, 16.489], [1.097, 9.172, 16.529], [5.363, 4.192, 14.132], [8.358, 2.611, 15.991], [2.227, 8.669, 14.243], [3.375, 1.713, 11.946], [3.416, 6.681, 15.563], [2.577, 10.082, 18.58], [1.332, 2.724, 15.972], [7.446, 3.283, 12.917], [10.25, 9.632, 12.17], [5.222, 8.097, 14.064], [3.686, 9.724, 16.08], [9.045, 0.359, 13.143], [4.848, 1.9, 15.533], [0.286, 7.045, 16.773], [9.378, 0.438, 17.298], [8.353, 1.163, 15.008], [5.684, 10.261, 19.809], [7.362, 5.915, 13.736], [9.538, 2.802, 19.794], [4.793, 8.584, 18.961]]}, "run_times": ["melt and quench of 2 cells with the learned potential PET-MAD, 64 runs (167 atoms): 3,048 to 6,376 s each on 4 vCPUs (AMD EPYC, Intel Xeon).", "r²SCAN relaxation, 128 runs (167 atoms): 121 to 1,069 s each on 16 vCPUs (AMD EPYC, Intel Xeon).", "HSE06 single point, 2 runs (167 atoms): 649 to 962 s each on 16 vCPUs (Intel Xeon)."]}